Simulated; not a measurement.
{"formula": "Ca3Al2Si3O12", "space_group": "Ia-3d", "property": "relaxed structure and ground state", "method": {"name": "PBE0", "program": "dft", "in_general": "The crystal is relaxed with density functional theory in a plane-wave PAW code, using PBE0, a hybrid functional with a quarter of exact exchange, with spin. DFT starts from a learned potential's guess (PET-MAD or PET-OMat) where that lies near the starting structure, and from the starting structure too where the guess goes far. A few collinear magnetic orders are tried wherever a moment survives, and the relaxation keeps the starting symmetry unless such an order lowers it. All this is at 0 K, for perfectly ordered crystals, without zero-point energy, spin–orbit coupling, a Hubbard U or long-range dispersion forces. Here r²SCAN relaxes each crystal first and searches its magnetic orders. PBE0 then relaxes it again on a coarser k-mesh, and its energy is corrected to the usual mesh by the change that r²SCAN shows between the two. In HSE06, where we tested it, that leaves an error of about 2 meV per atom in an insulator, and up to 20 in a metal. Where both functionals give a crystal no moments and a gap of over 0.15 eV, and r²SCAN shows that the coarser mesh displaces its structure, that is corrected in the same way."}, "structure": {"cell": {"a": 11.847}, "sites": [["Ca", "24c", 0.125, 0, 0.25], ["Al", "16a", 0, 0, 0], ["Si", "24d", 0.375, 0, 0.25], ["O", "96h", 0.0382, 0.0447, 0.6513]], "relaxed_in": "PBE0", "starting_structure": "a measured one from the Crystallography Open Database", "before_relaxation": {"space_group": "Ia-3d", "cell": {"a": 11.847}, "sites": [["Ca", "24c", 0.125, 0, 0.25], ["Al", "16a", 0, 0, 0], ["Si", "24d", 0.375, 0, 0.25], ["O", "96h", 0.0382, 0.0453, 0.6514]]}}, "values": {"volume_Å3_per_atom": 10.39, "density_g_per_cm3": 3.6, "formation_energy_eV_per_atom": -3.164, "band_gap_eV": 7.82, "least_direct_gap_eV": 7.82, "magnetic_order": "none"}, "measured": ["Measured at 293 K: a = 11.847 Å (Geiger and Armbruster, American Mineralogist 82, 740, 1997; COD 9001868). The relaxed volume is the same. In the measured cell, the relaxed fractional coordinates put every atom within 0.01 Å of its measured place."], "notes_on_the_results": {"notes": ["Relaxed Ca₃Al₂Si₃O₁₂: space group Ia-3d, 80 atoms in the primitive cell, 10.39 Å³ per atom, 3.60 g/cm³", "Neighbours: Ca has 8 O (4 at 2.32 and 4 at 2.49 Å). Al has 6 O at 1.92 Å [AlO₆ octahedron]. Si has 4 O at 1.64 Å [SiO₄ tetrahedron, angles 103 to 113°]. O has 1 Si at 1.64 Å, 1 Al at 1.92 Å (Si–O–Al 136°) and 2 Ca at 2.32 and 2.49 Å. The shortest Ca–Si distance is 2.96 Å, Ca–Al 3.31 Å, Al–Si 3.31 Å, Ca–Ca 3.63 Å and Si–Si 3.63 Å.", "Formation energy: −3.164 eV per atom, from fcc Ca (space group Fm-3m), fcc Al (space group Fm-3m), Si (space group Fd-3m) and O₂ molecules.", "Magnetism: no moments.", "r²SCAN had relaxed the crystal to 10.39 Å³ per atom.", "Band gap (PBE0): 7.82 eV, direct, at Γ. On this structure r²SCAN's gap is 5.87 eV, and direct."]}, "run_times": {"this_calculation": ["The learned potential PET-MAD, first guess at the structure, which DFT may not use (80 atoms): 11 s on 4 vCPUs (Intel Xeon).", "r²SCAN single point, 3 runs (80 atoms): from 17 s (2×2×2 k-mesh) to 98 s (3×3×3 k-mesh, spin-polarised) on 4 vCPUs (Intel Xeon), summing to 3.1 min.", "r²SCAN single point (80 atoms, 4×4×4 k-mesh): 54 s on 16 vCPUs (Intel Xeon).", "r²SCAN relaxation (80 atoms, 3×3×3 k-mesh, 4 steps): 10 s on 16 vCPUs (AMD EPYC).", "PBE0 relaxation (80 atoms, 2×2×2 k-mesh, 4 steps): 43 s on 32 vCPUs (AMD EPYC).", "r²SCAN single point with band energies, 3 runs (80 atoms, 3×3×3 k-mesh): from 8 s (bands at 2 k-points) to 20 s (bands at 8 k-points) on 16 vCPUs (AMD EPYC), summing to 43 s.", "PBE0 single point (80 atoms, 2×2×2 k-mesh): 34 s on 16 vCPUs (AMD EPYC).", "Together these used 74 vCPU-minutes."]}}